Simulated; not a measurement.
{"formula": "NaPb2AcS4", "space_group": "I4/mmm", "property": "effective masses", "method": {"name": "r²SCAN+rVV10 without spin–orbit coupling or phonons, as the bare bands' conductivity masses, averaged over each edge's carriers at 300 K", "program": "The DFT code and BoltzTraP2 26.3.1", "known_error": "In our tests on two lead chalcogenides, of whose gaps spin–orbit coupling takes much, masses without it were about four times the measured ones or more."}, "notes": ["A carrier's mass is the harmonic mean over directions.", "The distance to the next band is the least at one k-point, among the states within 0.1 eV of the edge.", "Coordinates of k are in the reciprocal axes of the conventional cell.", "The remaining notes are on the crystal's structure and ground state.", "The ground state's two gaps alone don't show whether spin–orbit coupling has inverted the bands.", "Without spin–orbit coupling, the gap in r²SCAN+rVV10 of a compound of Pb, Bi or Po can be far wider than the real one, as it is in PbTe and Bi₂Te₃.", "With spin–orbit coupling a gap in r²SCAN+rVV10 is usually too narrow, unless the bands are inverted, so it needn't be nearer the real one than the gap without."], "caution": "Some of these results are doubtful; see the notes after them.", "structure": {"cell": {"a": 5.952, "c": 11.929}, "sites": [["Na", "2a", 0, 0, 0], ["Pb", "4d", 0, 0.5, 0.25], ["Ac", "2b", 0, 0, 0.5], ["S", "4c", 0, 0.5, 0], ["S", "4e", 0, 0, 0.2502]], "relaxed_in": "r²SCAN+rVV10", "starting_structure": "a calculated one from the Alexandria database"}, "values": {"electron_mass_mₑ": 0.2, "electron_masses_by_direction_mₑ": {"in the ab plane": 0.14, "along c": 0.85}, "electron_density_of_states_mass_mₑ": 0.4, "effective_density_of_conduction_states_at_300_K_per_cm3": 6.3e+18, "conduction_bottom_at": "zone-boundary point k = (0.5, 0.5, 0)", "distance_to_the_next_conduction_band_eV": 0.31, "hole_mass_mₑ": 0.18, "hole_masses_by_direction_mₑ": {"in the ab plane": 0.17, "along c": 0.22}, "hole_density_of_states_mass_mₑ": 0.27, "effective_density_of_valence_states_at_300_K_per_cm3": 3.6e+18, "valence_top_at": "zone-boundary point k = (0.5, 0.5, 0)", "distance_to_the_next_valence_band_eV": 0.22}, "ground_state": {"method": "r²SCAN+rVV10", "program": "dft", "energy_above_hull_meV_per_atom": 0, "magnetic_order": "none"}, "notes_on_the_results": {"notes": ["Spin–orbit coupling, which is left out, takes much of HSE06's gap, so the real masses may be far from these, and even several times lighter."]}, "run_times": {"this_property": ["r²SCAN+rVV10 single point with band energies (8 atoms, 75 k-points, bands at 30 k-points): 11 s on 4 vCPUs (AMD EPYC).", "r²SCAN+rVV10 single point with band energies, 5 runs (8 atoms, 75 k-points): from 12 s (bands at 136 k-points) to 27 s (bands at 320 k-points) on 16 vCPUs (Intel Xeon), summing to 99 s.", "BoltzTraP2, band interpolation and Boltzmann transport (8 atoms, 4 bands, 482 irreducible k-points): 16 s on 4 vCPUs (AMD EPYC).", "Together these used 28 vCPU-minutes."]}}